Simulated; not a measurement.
{"formula": "Mo12Al3Si", "space_group": "Pmmm", "property": "Bader charges", "method": {"name": "r²SCAN, with Bader's analysis of the density", "program": "our DFT code", "known_error": "In our tests on over 100 crystals, our DFT code's and VASP's mean charges of an element differed by 0.01 e in the median, and by about 0.3 e at most, in perchlorates, where our DFT code's match a calculation with all the electrons."}, "notes": ["Sites are numbered by element in the order of the structure's list, and are given only where an element's atoms differ by 0.05 e or more.", "A Bader charge is not an oxidation state: in a salt it's usually smaller, and in an alloy it also counts how the atoms share the space.", "Our own script averages the atoms' charges, and gives any maximum of the density on a bond between two like atoms of a non-metal or metalloid to those atoms.", "Electrons between the atoms, as in an electride, count as an atom's unless the density has a maximum there."], "values": {"mean_charges_e": {"Mo": -0.23, "Al": 1.15, "Si": -0.65}, "charges_of_unlike_sites_e": {"Mo1": -0.38, "Mo2": -0.09, "Mo3": -0.36, "Mo4": -0.11, "Mo5": -0.22}, "mean_basin_volumes_Å3": {"Mo": 16.6, "Al": 8.4, "Si": 15.0}}, "structure": {"cell": {"a": 4.932, "b": 4.932, "c": 9.86}, "sites": [["Mo", "2i", 0.2505, 0, 0], ["Mo", "2j", 0.2513, 0, 0.5], ["Mo", "2r", 0, 0.5, 0.1248], ["Mo", "2r", 0, 0.5, 0.3761], ["Mo", "4v", 0.5, 0.2508, 0.2523], ["Al", "1f", 0.5, 0.5, 0], ["Al", "2q", 0, 0, 0.25], ["Si", "1h", 0.5, 0.5, 0.5]], "relaxed_in": "r²SCAN", "starting_structure": "a calculated one from the Materials Project"}, "ground_state": {"method": "r²SCAN", "program": "our DFT code", "energy_above_hull_meV_per_atom": 1, "magnetic_order": "none"}, "run_times": {"this_property": ["Our DFT code, r²SCAN single point with Bader charges (16 atoms, 392 k-points): 20 s on 16 vCPUs (AMD EPYC)."]}}